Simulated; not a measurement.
{"formula": "Mg2ZnIn", "space_group": "I4/mmm", "property": "electric field gradients and quadrupole couplings", "method": {"name": "r²SCAN", "program": "dft", "known_error": "In our tests on 74 crystals, 83 quadrupole couplings of various elements lay typically 10% from the measured ones, and within 25% four times in five, though small ones can be far off."}, "notes": ["The gradients are for atoms at rest. Vzz is the tensor's principal value of largest size. A coupling is the size of eQVzz/h, for the isotope's tabulated quadrupole moment Q (Stone, IAEA, INDC(NDS)-0833, 2021).", "Spin–orbit coupling is left out, which can move the gradients at and beside In. In our tests it moved some heavy elements' by next to nothing, and Bi's in Bi₂Se₃ by over half."], "caution": "Some of these results are doubtful; see the notes after them.", "values": {"sites": {"Mg": {"Vzz_1e21_V_per_m2": 0.14, "asymmetry": 0.0, "isotope": "25Mg", "quadrupole_coupling_size_MHz": 0.654, "highest_NQR_line_MHz": 0.196}, "Zn": {"Vzz_1e21_V_per_m2": -0.68, "asymmetry": 0.0, "isotope": "67Zn", "quadrupole_coupling_size_MHz": 2.02, "highest_NQR_line_MHz": 0.606}, "In": {"Vzz_1e21_V_per_m2": -3.47, "asymmetry": 0.0, "Vzz_axis": "along c", "isotope": "115In", "quadrupole_coupling_size_MHz": 64.8, "highest_NQR_line_MHz": 10.8}}}, "structure": {"cell": {"a": 4.351, "c": 8.465}, "sites": [["Mg", "4d", 0, 0.5, 0.25], ["Zn", "2a", 0, 0, 0], ["In", "2b", 0, 0, 0.5]], "relaxed_in": "r²SCAN", "starting_structure": "a calculated one from the Alexandria database"}, "ground_state": {"method": "r²SCAN", "program": "dft", "energy_above_hull_meV_per_atom": 69, "magnetic_order": "none"}, "notes_on_the_results": {"notes": ["By Löwdin's projections, In's p orbital along the axis of Vzz holds 1.25 electrons, and the two across it 1.15 each on average. These counts move charge from anions to cations, so they compare only between sites with like neighbours, and to about 0.03 electron. In our tests an imbalance of under 0.2 electron followed the gradient poorly.", "At Mg and Zn, a coarser mesh of k-points may change the gradient by up to a quarter, or by 0.04 × 10²¹ V/m² where it is small.", "The remaining notes are on the crystal's structure and ground state.", "Another structure of this formula, one from Alexandria in space group P4/mmm, lies 14 meV per atom below the crystal."]}, "run_times": {"this_property": ["r²SCAN single point with electric field gradients (4 atoms, 12,800 k-points): 16 s on 16 vCPUs (Intel Xeon).", "r²SCAN single point with electric field gradients (4 atoms, 5,488 k-points): 17 s on 4 vCPUs (Intel Xeon).", "r²SCAN single point (4 atoms, 15×15×15 k-mesh): 25 s on 4 vCPUs (Intel Xeon).", "Together these used 7.1 vCPU-minutes."]}}